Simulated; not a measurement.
{"material": "amorphous Hf₃₈Zr₂₉La₂₁Mg₁₂ oxynitride with 40% N", "nominal_atomic_percent": {"Hf": 15.33, "La": 8.47, "Mg": 4.84, "N": 23.87, "O": 35.8, "Zr": 11.7}, "how_its_cells_were_made": "The learned potential PET-MAD-S 1.6 cooled 6 melts of about 101 atoms (starting temperature 4400 to 4500 K) at 97 to 99 K/ps, with its pressure corrected to DFT's, to 45% of their starting temperature, and then to 300 K in a few ps. VASP, in r²SCAN+rVV10 without spin, then relaxed each glass's atoms and volume at 0 K. Springs kept the hot anions from pairing. So fast a quench leaves more disorder than a real glass has, and the composition may really crystallise or unmix.", "cell": "Number 6 of 6. One cell's values scatter about the glass's.", "atoms_in_the_cell": {"Hf": 15, "La": 8, "Mg": 5, "N": 24, "O": 35, "Zr": 12}, "structure": {"method": "A learned potential's quench, last relaxed in r²SCAN+rVV10 by our DFT code.", "cubic_cell_side_angstrom": 11.277, "positions_angstrom": {"Hf": [[4.6, 3.84, 9.63], [9.75, 5.84, 0.87], [3.25, 5.77, 7.5], [8.87, 6.81, 5.74], [9.18, 4.79, 8.98], [1.41, 7.27, 4.89], [7.23, 8.55, 0.7], [0.49, 3.18, 2.43], [4.4, 6.53, 2.13], [1.23, 4.26, 10.29], [6.51, 0.05, 2.15], [1.47, 7.38, 1.82], [9.62, 8.88, 3.19], [10.15, 1.99, 10.91], [8.38, 7.83, 9.1]], "La": [[11.23, 3.94, 6.33], [8.36, 3.36, 3.84], [8.23, 1.39, 7.35], [4.32, 7.67, 10.03], [4.11, 2.81, 1.51], [6.36, 4.59, 6.82], [1.14, 0.26, 9.23], [0.87, 0.44, 5.29]], "Mg": [[7.01, 5.24, 0.22], [10.73, 8.78, 10.75], [8.52, 10.84, 10.0], [7.3, 6.32, 2.83], [9.44, 0.44, 2.05]], "N": [[6.46, 3.12, 8.71], [8.36, 6.32, 7.65], [1.47, 5.75, 6.25], [4.85, 4.73, 3.0], [8.83, 3.44, 10.53], [4.87, 5.68, 8.76], [2.41, 6.32, 3.35], [5.75, 3.73, 0.05], [3.47, 0.29, 6.32], [11.21, 1.51, 1.44], [4.11, 9.99, 9.07], [11.19, 5.26, 8.91], [7.06, 6.63, 4.82], [3.9, 1.73, 9.3], [2.8, 8.79, 5.18], [8.29, 9.72, 8.03], [6.13, 6.87, 1.11], [2.48, 7.5, 8.33], [0.11, 4.48, 0.86], [0.94, 10.11, 7.28], [8.62, 6.26, 10.52], [4.16, 3.06, 5.87], [4.4, 5.92, 5.8], [5.1, 0.1, 3.6]], "O": [[0.04, 7.72, 3.4], [6.96, 2.54, 5.52], [5.21, 8.76, 6.84], [5.76, 9.9, 0.79], [10.75, 10.42, 2.75], [0.65, 2.47, 9.97], [8.79, 7.43, 2.02], [2.24, 9.2, 2.05], [1.14, 1.97, 6.99], [8.59, 0.82, 0.28], [4.78, 8.17, 3.29], [10.0, 0.71, 9.29], [2.6, 4.06, 8.45], [9.92, 0.17, 6.1], [3.03, 4.04, 11.13], [8.01, 9.89, 2.26], [2.88, 0.49, 0.47], [0.56, 10.27, 11.07], [10.89, 7.7, 6.24], [10.73, 2.84, 4.1], [8.29, 4.85, 1.95], [11.18, 7.32, 0.6], [2.15, 0.16, 3.36], [6.56, 8.43, 9.8], [9.2, 3.52, 7.38], [5.73, 1.23, 0.73], [3.05, 6.89, 0.65], [2.31, 3.21, 3.17], [9.64, 5.21, 4.99], [10.46, 8.31, 8.87], [6.33, 0.16, 6.69], [6.65, 0.28, 9.56], [7.91, 1.33, 2.89], [8.85, 9.14, 10.88], [9.08, 8.87, 5.08]], "Zr": [[10.08, 9.64, 6.93], [6.17, 10.02, 8.13], [3.5, 9.93, 3.6], [0.53, 7.02, 7.98], [5.22, 1.19, 5.38], [4.52, 0.2, 10.45], [1.26, 11.1, 1.51], [3.46, 4.57, 4.41], [3.13, 2.14, 7.37], [5.29, 7.58, 5.21], [7.03, 2.34, 10.55], [2.99, 9.61, 7.15]]}}, "density": {"method": "The volume that VASP's r²SCAN+rVV10 gave after the learned potential's quench.", "known_error": "It was 4% from the measured density (root mean square) in 45 oxide glasses and dense films.", "g_per_cm3": 6.83}, "thermal_conductivity": {"method": "Calculated by the harmonic theory of Allen and Feldman, in r²SCAN+rVV10 without spin, by our plane-wave PAW DFT code. That relaxed the cell's atoms again at its volume, to 0.003 eV/Å, and found its force constants by perturbation theory, at 500 eV and Γ. They were interpolated to 4×4×4 wavevectors, with the long-ranged forces of the Born charges. A mode's diffusivity sums its couplings to the others by the heat flux, and we gave that sum's delta function a Gaussian's standard deviation of 1 meV, which is four spacings of the lower half of the modes. The modes have Bose–Einstein statistics, and the structure is frozen at every temperature. Anharmonicity, the long free paths of sound waves, any electrons' heat and a film's interfaces are left out.", "known_error": "It usually reads low, and it failed its check on films. For about 55 bulk oxide glasses at room temperature, it gave a median 0.8 of the measured value, and 0.65 to 1.1 for eight in ten. About a quarter of those were measured as diffusivities, which we multiplied by our own heat capacities. For 19 oxide and nitride films the median was 0.8 too, but that range was 0.5 to 1.6, and it predicted the changes between one laboratory's films no better than assuming none. In–Zn and In–Ga–Zn oxides read 0.45 to 0.75, and no oxide of Hf or Zr could be checked. Other temperatures are nearly unchecked, and the cold values can be much lower still, as Si₃N₄'s was at 100 K.", "at_300_k_w_per_m_k": 0.716, "along_x_y_and_z_at_300_k_w_per_m_k": [0.769, 0.702, 0.677], "by_temperature_w_per_m_k": {"100 K": 0.389, "150 K": 0.517, "200 K": 0.607, "250 K": 0.671, "300 K": 0.716, "400 K": 0.772, "500 K": 0.802, "600 K": 0.82}}, "dielectric_response": {"method": "Perturbation theory in r²SCAN+rVV10 by our DFT code, on a shifted 2×2×2 mesh, with the ions' part from the harmonic modes at Γ. One soft mode can dominate that part in a cell.", "known_error": "These weren't themselves checked against measurements. In 356 oxide cells both constants were a median 2% above those of a method in VASP, whose static constant erred by about 25% against measured oxides. That one was 1.6 to 1.8 times too high for five of nine films with much La or Zr, and only 0.4 to 0.6 of the four highest measured constants, those of Nb₂O₅, SrTa₂O₆, LaLuO₃ and a bismuth borate.", "electronic_dielectric_constant": 5.3, "static_dielectric_constant": 22.9, "mean_born_charges_e": {"Hf": 4.51, "La": 4.21, "Mg": 2.08, "N": -3.23, "O": -2.61, "Zr": 4.77}}, "run_times": ["r²SCAN+rVV10 relaxation, perturbation theory with a field and Allen–Feldman sums in our DFT code (99 atoms): 708 s on 16 vCPUs (AMD EPYC)."]}